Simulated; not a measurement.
{"series": "the reactions of one S vacancy (at S7, a vacancy of S) in a stack of amorphous HfO₂ on monolayer MoS₂, by the reagent", "what_changes": "the reagent", "about": "These values are gathered from the members' own records, and the series may have further members that aren't given here. A pair of members is compared in the methods that have both. The methods disagree on it if two put it in opposite orders, each by more than any stated margin, and it's otherwise too close to tell if one is within that margin. Signs are counted likewise. A percentage is null where the mean size is within the margin. Agreement between methods doesn't show that they're right.", "quantities": [{"quantity": "the barrier from the start, in eV", "methods_and_checks": [{"for": ["H that leaves", "a proton that strips its H"], "about": "Plane-wave PAW DFT, with waves that fade out about a cutoff of 510 eV and end at 561, the one k-point (¼, ¼, ¼) and 0.01 eV of Gaussian smearing. A learned potential proposed each route, and r²SCAN and HSE06 each relaxed its ends and its elastic band, unless a member's note says otherwise. The other hybrids are single points on HSE06's path, and the other functionals on r²SCAN's. Each member has its own lowest route, so the partner atoms can differ, as well as what the series changes. A route has a start and an end. Each is this route's own local minimum, with the reactants or the products side by side, and their lowest form can lie well under it. In this stack r²SCAN has rVV10 and HSE06 has D3(BJ), and the others have no dispersion. Against 10 measured activation energies of H₂'s reaction with dangling bonds and of the H's loss, with zero-point terms, HSE06 was 0.35 eV off on average (16% of their size). That missed our marks, but beat predicting no change between like cases. The others' mean misses were: HISS 0.36 eV (17%), r²SCAN 0.39 eV (18%). At the Si and Ge of a channel, its barriers counted from H₂ in the gas were on average 0.33 eV too low (21%), and its energies to free an H atom 0.48 eV too high (18%). Some of the measured barriers count from H₂ dissolved in the oxide, which could move that first error by 0.1 eV (6%) either way. Those are all in Si, SiGe, SiC or SiO₂, and no other material's, passivant's or step's energy was checked."}, {"for": ["H₂"], "about": "Plane-wave PAW DFT, with waves that fade out about a cutoff of 510 eV and end at 561, the one k-point (¼, ¼, ¼) and 0.01 eV of Gaussian smearing. A learned potential proposed each route, and r²SCAN and HSE06 each relaxed its ends and its elastic band, unless a member's note says otherwise. The other hybrids are single points on HSE06's path, and the other functionals on r²SCAN's. Each member has its own lowest route, so the partner atoms can differ, as well as what the series changes. A route has a start and an end. Each is this route's own local minimum, with the reactants or the products side by side, and their lowest form can lie well under it. A site alone was relaxed once from the clean stack's structure, with no search for lower forms. In this stack r²SCAN has rVV10 and HSE06 has D3(BJ), and the others have no dispersion. Against 10 measured activation energies of H₂'s reaction with dangling bonds and of the H's loss, with zero-point terms, HSE06 was 0.35 eV off on average (16% of their size). That missed our marks, but beat predicting no change between like cases. The others' mean misses were: HISS 0.36 eV (17%), r²SCAN 0.39 eV (18%). At the Si and Ge of a channel, its barriers counted from H₂ in the gas were on average 0.33 eV too low (21%), and its energies to free an H atom 0.48 eV too high (18%). Some of the measured barriers count from H₂ dissolved in the oxide, which could move that first error by 0.1 eV (6%) either way. Those are all in Si, SiGe, SiC or SiO₂, and no other material's, passivant's or step's energy was checked."}], "members": [{"member": "H that leaves", "note": "The step is H in the S vacancy → the vacancy + H on a nearby anion, in a cell of charge +1. In r²SCAN another route's end, with the products placed otherwise, lies 0.21 eV under this one's, so the barrier from there is that much higher.", "HSE06": 1.54, "HISS": 1.58, "r²SCAN": 1.51}, {"member": "H₂", "note": "The step is the S vacancy + H₂ → 2 H on its cations.", "HSE06": 0.32, "HISS": 0.14, "r²SCAN": 0.44, "RPBE": 0.39}, {"member": "a proton that strips its H", "note": "The step is H in the S vacancy + H on a nearby anion → the vacancy + H₂, in a cell of charge +2. In HSE06 and r²SCAN the end's H₂ is stretched, so it is bound to the site and not free.", "HSE06": 0.32, "HISS": 0.39, "r²SCAN": 0.31}], "agreement": {"margin": 0.05, "all methods": {"on_each_member's_sign": {"agree": 3, "disagree": 0}, "on_each_pair's_order": {"agree": 2, "disagree": 1}}, "HISS against HSE06": {"on_each_member's_sign": {"agree": 3, "disagree": 0}, "on_each_pair's_order": {"agree": 2, "disagree": 0, "too_close_to_tell": 1}, "mean_difference": -0.0233, "mean_absolute_difference_as_percent_of_the_mean_size": 13.3, "mean_absolute_difference_in_changes_between_members_as_percent_of_their_mean_size": 20.5}, "r²SCAN against HSE06": {"on_each_member's_sign": {"agree": 3, "disagree": 0}, "on_each_pair's_order": {"agree": 2, "disagree": 0, "too_close_to_tell": 1}, "mean_difference": 0.0267, "mean_absolute_difference_as_percent_of_the_mean_size": 7.3, "mean_absolute_difference_in_changes_between_members_as_percent_of_their_mean_size": 12.3}}}, {"quantity": "the reverse barrier, in eV", "methods_and_checks": [{"for": ["H that leaves", "a proton that strips its H"], "about": "Plane-wave PAW DFT, with waves that fade out about a cutoff of 510 eV and end at 561, the one k-point (¼, ¼, ¼) and 0.01 eV of Gaussian smearing. A learned potential proposed each route, and r²SCAN and HSE06 each relaxed its ends and its elastic band, unless a member's note says otherwise. The other hybrids are single points on HSE06's path, and the other functionals on r²SCAN's. Each member has its own lowest route, so the partner atoms can differ, as well as what the series changes. A route has a start and an end. Each is this route's own local minimum, with the reactants or the products side by side, and their lowest form can lie well under it. In this stack r²SCAN has rVV10 and HSE06 has D3(BJ), and the others have no dispersion. Against 10 measured activation energies of H₂'s reaction with dangling bonds and of the H's loss, with zero-point terms, HSE06 was 0.35 eV off on average (16% of their size). That missed our marks, but beat predicting no change between like cases. The others' mean misses were: HISS 0.36 eV (17%), r²SCAN 0.39 eV (18%). At the Si and Ge of a channel, its barriers counted from H₂ in the gas were on average 0.33 eV too low (21%), and its energies to free an H atom 0.48 eV too high (18%). Some of the measured barriers count from H₂ dissolved in the oxide, which could move that first error by 0.1 eV (6%) either way. Those are all in Si, SiGe, SiC or SiO₂, and no other material's, passivant's or step's energy was checked."}, {"for": ["H₂"], "about": "Plane-wave PAW DFT, with waves that fade out about a cutoff of 510 eV and end at 561, the one k-point (¼, ¼, ¼) and 0.01 eV of Gaussian smearing. A learned potential proposed each route, and r²SCAN and HSE06 each relaxed its ends and its elastic band, unless a member's note says otherwise. The other hybrids are single points on HSE06's path, and the other functionals on r²SCAN's. Each member has its own lowest route, so the partner atoms can differ, as well as what the series changes. A route has a start and an end. Each is this route's own local minimum, with the reactants or the products side by side, and their lowest form can lie well under it. A site alone was relaxed once from the clean stack's structure, with no search for lower forms. In this stack r²SCAN has rVV10 and HSE06 has D3(BJ), and the others have no dispersion. Against 10 measured activation energies of H₂'s reaction with dangling bonds and of the H's loss, with zero-point terms, HSE06 was 0.35 eV off on average (16% of their size). That missed our marks, but beat predicting no change between like cases. The others' mean misses were: HISS 0.36 eV (17%), r²SCAN 0.39 eV (18%). At the Si and Ge of a channel, its barriers counted from H₂ in the gas were on average 0.33 eV too low (21%), and its energies to free an H atom 0.48 eV too high (18%). Some of the measured barriers count from H₂ dissolved in the oxide, which could move that first error by 0.1 eV (6%) either way. Those are all in Si, SiGe, SiC or SiO₂, and no other material's, passivant's or step's energy was checked."}], "members": [{"member": "H that leaves", "note": "The step is H in the S vacancy → the vacancy + H on a nearby anion, in a cell of charge +1. In r²SCAN another route's end, with the products placed otherwise, lies 0.21 eV under this one's, so the barrier from there is that much higher.", "HSE06": 2.86, "HISS": 3.1, "r²SCAN": 2.63}, {"member": "H₂", "note": "The step is the S vacancy + H₂ → 2 H on its cations.", "HSE06": 1.0, "HISS": 0.83, "r²SCAN": 0.87, "RPBE": 0.79}, {"member": "a proton that strips its H", "note": "The step is H in the S vacancy + H on a nearby anion → the vacancy + H₂, in a cell of charge +2. In HSE06 and r²SCAN the end's H₂ is stretched, so it is bound to the site and not free.", "HSE06": 0.1, "HISS": 0.15, "r²SCAN": 0.1}], "agreement": {"margin": 0.05, "all methods": {"on_each_member's_sign": {"agree": 3, "disagree": 0}, "on_each_pair's_order": {"agree": 3, "disagree": 0}}, "HISS against HSE06": {"on_each_member's_sign": {"agree": 3, "disagree": 0}, "on_each_pair's_order": {"agree": 3, "disagree": 0}, "mean_difference": 0.04, "mean_absolute_difference_as_percent_of_the_mean_size": 11.6, "mean_absolute_difference_in_changes_between_members_as_percent_of_their_mean_size": 14.9}, "r²SCAN against HSE06": {"on_each_member's_sign": {"agree": 3, "disagree": 0}, "on_each_pair's_order": {"agree": 3, "disagree": 0}, "mean_difference": -0.12, "mean_absolute_difference_as_percent_of_the_mean_size": 9.1, "mean_absolute_difference_in_changes_between_members_as_percent_of_their_mean_size": 8.3}}}, {"quantity": "the reaction energy, in eV", "methods_and_checks": [{"for": ["H that leaves", "a proton that strips its H"], "about": "Plane-wave PAW DFT, with waves that fade out about a cutoff of 510 eV and end at 561, the one k-point (¼, ¼, ¼) and 0.01 eV of Gaussian smearing. A learned potential proposed each route, and r²SCAN and HSE06 each relaxed its ends and its elastic band, unless a member's note says otherwise. The other hybrids are single points on HSE06's path, and the other functionals on r²SCAN's. Each member has its own lowest route, so the partner atoms can differ, as well as what the series changes. A route has a start and an end. Each is this route's own local minimum, with the reactants or the products side by side, and their lowest form can lie well under it. In this stack r²SCAN has rVV10 and HSE06 has D3(BJ), and the others have no dispersion. Against 10 measured activation energies of H₂'s reaction with dangling bonds and of the H's loss, with zero-point terms, HSE06 was 0.35 eV off on average (16% of their size). That missed our marks, but beat predicting no change between like cases. The others' mean misses were: HISS 0.36 eV (17%), r²SCAN 0.39 eV (18%). At the Si and Ge of a channel, its barriers counted from H₂ in the gas were on average 0.33 eV too low (21%), and its energies to free an H atom 0.48 eV too high (18%). Some of the measured barriers count from H₂ dissolved in the oxide, which could move that first error by 0.1 eV (6%) either way. Those are all in Si, SiGe, SiC or SiO₂, and no other material's, passivant's or step's energy was checked."}, {"for": ["H₂"], "about": "Plane-wave PAW DFT, with waves that fade out about a cutoff of 510 eV and end at 561, the one k-point (¼, ¼, ¼) and 0.01 eV of Gaussian smearing. A learned potential proposed each route, and r²SCAN and HSE06 each relaxed its ends and its elastic band, unless a member's note says otherwise. The other hybrids are single points on HSE06's path, and the other functionals on r²SCAN's. Each member has its own lowest route, so the partner atoms can differ, as well as what the series changes. A route has a start and an end. Each is this route's own local minimum, with the reactants or the products side by side, and their lowest form can lie well under it. A site alone was relaxed once from the clean stack's structure, with no search for lower forms. In this stack r²SCAN has rVV10 and HSE06 has D3(BJ), and the others have no dispersion. Against 10 measured activation energies of H₂'s reaction with dangling bonds and of the H's loss, with zero-point terms, HSE06 was 0.35 eV off on average (16% of their size). That missed our marks, but beat predicting no change between like cases. The others' mean misses were: HISS 0.36 eV (17%), r²SCAN 0.39 eV (18%). At the Si and Ge of a channel, its barriers counted from H₂ in the gas were on average 0.33 eV too low (21%), and its energies to free an H atom 0.48 eV too high (18%). Some of the measured barriers count from H₂ dissolved in the oxide, which could move that first error by 0.1 eV (6%) either way. Those are all in Si, SiGe, SiC or SiO₂, and no other material's, passivant's or step's energy was checked."}], "members": [{"member": "H that leaves", "note": "The step is H in the S vacancy → the vacancy + H on a nearby anion, in a cell of charge +1. In r²SCAN another route's end, with the products placed otherwise, lies 0.21 eV under this one's, so the barrier from there is that much higher.", "HSE06": -1.32, "HISS": -1.52, "r²SCAN": -1.12}, {"member": "H₂", "note": "The step is the S vacancy + H₂ → 2 H on its cations.", "HSE06": -0.68, "HISS": -0.69, "r²SCAN": -0.43, "RPBE": -0.4}, {"member": "a proton that strips its H", "note": "The step is H in the S vacancy + H on a nearby anion → the vacancy + H₂, in a cell of charge +2. In HSE06 and r²SCAN the end's H₂ is stretched, so it is bound to the site and not free.", "HSE06": 0.22, "HISS": 0.25, "r²SCAN": 0.21}], "agreement": {"margin": 0.05, "all methods": {"on_each_member's_sign": {"agree": 3, "disagree": 0}, "on_each_pair's_order": {"agree": 3, "disagree": 0}}, "HISS against HSE06": {"on_each_member's_sign": {"agree": 3, "disagree": 0}, "on_each_pair's_order": {"agree": 3, "disagree": 0}, "mean_difference": -0.06, "mean_absolute_difference_as_percent_of_the_mean_size": 10.8, "mean_absolute_difference_in_changes_between_members_as_percent_of_their_mean_size": 14.9}, "r²SCAN against HSE06": {"on_each_member's_sign": {"agree": 3, "disagree": 0}, "on_each_pair's_order": {"agree": 3, "disagree": 0}, "mean_difference": 0.147, "mean_absolute_difference_as_percent_of_the_mean_size": 20.7, "mean_absolute_difference_in_changes_between_members_as_percent_of_their_mean_size": 16.9}}}]}